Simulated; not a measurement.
{"material": "amorphous Al₂O₃", "defect": "Li in place of Al", "method": "These results are calculated by density functional theory, in the hybrid HSE06 unless a key names another functional. The film is modelled by 6 periodic cells, with no surface, which were chosen from 8 for a low energy and a wide gap. First the learned potential PET-MAD-S 1.6 quenched them from the melt at about 60 K/ps, with springs to keep hot anions from pairing. r²SCAN then aged each by keeping whichever of over 100 local disturbances lowered it, and r²SCAN+rVV10 relaxed it to zero stress. Plain r²SCAN then relaxed its atoms once more. Each site is a random Al atom of a cell. The film only relaxes about the defect, and isn't melted or annealed with it, so an impurity that was there during growth may be bonded otherwise. Our plane-wave PAW DFT code relaxed each charge at fixed volume and spin, first in r²SCAN (500 eV) from distorted starts and from the neighbouring charges' structures, and then in HSE06 (450 eV) from the best of those, at the k-point (¼, ¼, ¼), with Γ too for the band edges. Spin–orbit coupling and zero-point motion are left out. Charged cells have Kumagai and Oba's correction, and vertical levels that of Gake et al., both in our own code, with the film's dielectric constants from perturbation theory in r²SCAN, at Γ in one to three of its cells.", "known_error": "In our tests, mostly on vacancies, H and main-group guests in oxides and nitrides, a site's thermodynamic level in HSE06 moved by 0.05 eV in VASP at the same structures (root mean square), by 0.2 in a cell four times as large, and by 0.2 with 60% more starts, which moved a mean of six sites by 0.1. Most hardly moved, and a few by 1 eV or more. Those starts moved HSE06's vertical levels by 0.4 eV, and formation energies in both HSE06 and r²SCAN by 0.2, apart from two sites in Si₃N₄. Where we compared them, HSE06's gaps of such cells lay from about 1.5 eV under measured ones (SiO₂ and AlN) to about 1 over (Nb₂O₅), so whether a level near an edge is in a real film's gap isn't settled.", "check_against_measurements": "In HSE06, eleven vertical levels in amorphous oxides were 0.9 eV from measured absorption, photoemission and detrapping energies (root mean square), which misses our bar of 0.6, though an absorption also has the attraction that these leave out. The error in a change was 1.2 eV, against 2.1 for predicting none. HSE06's thermodynamic levels in two silicate glasses failed against redox potentials in melts: under 80% of pairs were in order, and changes were worse than predicting none. A melt compensates each charge and these cells don't, and the errors follow the defect's charge, by about 1 eV for each unit.", "definitions": "A level is the Fermi level at which two relaxed charges are equal in energy, whatever barrier lies between them. A vertical level keeps the atoms of its first charge, and has no attraction between electron and hole. Each method's edges are its own highest filled and lowest empty levels of the same cell with nothing added. They can be tail states, and they and the film's own traps can lie on the miscoordinated atoms that a fast quench leaves. U is the level at which a charge gains an electron less that at which it loses one. It is given only at sites where every carrier is on or beside the defect, and the spin on the Li changes in both steps with no bond between anions made or broken, so its mean needn't be the difference of the mean levels. A carrier counts as spread if under about half of it lies in a sphere of 15 atoms' volume. So small a cell can't hold a shallow, hydrogen-like state. A state with no unpaired electron is spin-restricted. Each method has its own state of each charge, which is the lowest that it found, except that one with a spread carrier has to be 0.7 eV lower to count, and one with a carrier trapped elsewhere 0.5 eV. Charges that weren't tried can be lower, as the film itself can trap further carriers. A bond is any contact within 0.45 Å of the covalent radii's sum that no third atom bridges at over 80°. Formation energies have the Fermi level at the method's own valence edge, and exchange atoms with bcc Li and fcc Al. They leave out what the glass itself gained, where undoing the defect shows a gain. If the Li held all the change, its formal valence would be the charge plus 3. An atom's spin or share is that in its Voronoi cell.", "charges_tried": ["0", "−1", "−2"], "site": "4 of 6", "place_angstrom": [1.36, 9.85, 2.83], "bonds_of_the_Al_that_was_there_in_r2scan": "O at 1.85, O at 1.87, O at 1.88, O at 1.89, O at 1.90, O at 2.01 Å", "the_host_cells_atoms_by_number_of_bonds_in_r2scan": {"Al": {"4": 21, "5": 19, "6": 4}, "O": {"2": 3, "3": 55, "4": 8}}, "structure_before_relaxing_made_from_the_r2scan_host": {"lattice_angstrom": [[10.424, -0.027, -0.093], [-0.027, 10.313, 0.183], [-0.093, 0.183, 10.787]], "positions_angstrom": {"Al1": [9.85, 7.89, 7.23], "Al2": [8.38, 10.27, 3.46], "Al3": [8.18, 6.14, 5.24], "Al4": [0.93, 5.05, 7.98], "Al5": [5.69, 5.9, 3.45], "Al6": [1.79, 2.8, 6.66], "Al7": [2.08, 7.62, 9.2], "Al8": [0.08, 8.21, 1.06], "Al9": [9.79, 3.28, 1.02], "Al10": [8.71, 2.98, 4.95], "Al11": [10.12, 2.55, 9.22], "Al12": [8.47, 6.77, 2.45], "Al13": [10.08, 0.54, 0.66], "Al14": [3.24, 4.98, 10.33], "Al15": [7.33, 9.26, 1.21], "Al16": [2.07, 2.69, 1.3], "Al17": [3.7, 8.1, 3.71], "Al18": [0.57, 10.31, 8.27], "Al19": [4.55, 8.71, 7.82], "Al20": [1.11, 3.77, 4.0], "Al21": [7.0, 4.53, 1.14], "Al22": [7.27, 2.22, 7.83], "Al23": [0.56, 6.94, 4.16], "Al24": [3.09, 0.66, 7.78], "Al25": [1.94, 8.87, 6.0], "Al26": [5.42, 0.74, 9.89], "Al27": [2.8, 9.81, 0.2], "Al28": [8.32, 0.25, 6.35], "Al29": [4.83, 7.76, 10.85], "Al30": [5.78, 5.76, 9.36], "Al31": [8.49, 5.01, 8.98], "Al32": [4.83, 2.98, 2.82], "Al33": [5.96, 4.3, 5.68], "Al34": [7.58, 2.14, 2.01], "Al35": [8.29, 9.9, 9.42], "Al36": [4.92, 10.07, 2.38], "Al37": [0.58, 5.84, 0.12], "Al38": [6.44, 8.54, 5.09], "Al39": [7.16, 7.53, 7.83], "Al40": [3.32, 6.19, 6.44], "Al41": [2.79, 5.4, 2.52], "Al42": [4.75, 3.17, 8.2], "Al43": [2.83, 1.24, 3.98], "O44": [5.56, 4.17, 3.92], "O45": [1.97, 10.01, 4.57], "O46": [4.52, 1.31, 3.33], "O47": [7.72, 4.46, 5.35], "O48": [6.88, 5.97, 2.14], "O49": [10.33, 3.52, 5.09], "O50": [4.58, 10.24, 8.76], "O51": [5.96, 8.41, 6.79], "O52": [3.22, 9.2, 2.4], "O53": [8.24, 1.85, 3.64], "O54": [3.39, 2.39, 7.51], "O55": [9.81, 0.73, 9.14], "O56": [4.82, 5.53, 5.99], "O57": [9.09, 9.28, 0.43], "O58": [5.7, 8.5, 1.32], "O59": [8.51, 8.28, 8.72], "O60": [3.24, 8.37, 10.4], "O61": [0.69, 3.5, 2.28], "O62": [7.19, 5.14, 10.3], "O63": [3.4, 7.29, 7.88], "O64": [0.7, 7.7, 10.39], "O65": [2.95, 3.34, 10.73], "O66": [8.33, 1.98, 6.3], "O67": [3.35, 9.64, 6.79], "O68": [8.52, 3.22, 8.68], "O69": [0.81, 8.07, 2.81], "O70": [9.85, 5.92, 7.98], "O71": [3.28, 3.71, 2.51], "O72": [7.43, 0.41, 7.87], "O73": [9.67, 6.57, 1.18], "O74": [8.33, 7.39, 6.39], "O75": [7.07, 5.76, 8.03], "O76": [0.75, 3.31, 8.11], "O77": [4.43, 4.73, 8.86], "O78": [4.77, 5.8, 0.14], "O79": [2.07, 4.93, 6.65], "O80": [6.86, 10.19, 10.44], "O81": [9.73, 9.74, 6.96], "O82": [2.08, 0.24, 9.22], "O83": [9.32, 6.28, 3.92], "O84": [8.41, 3.87, 1.92], "O85": [2.13, 5.55, 0.95], "O86": [8.74, 1.76, 0.73], "O87": [8.11, 8.49, 2.66], "O88": [1.13, 9.77, 0.95], "O89": [5.97, 3.09, 6.9], "O90": [7.7, 9.79, 5.05], "O91": [1.84, 5.76, 9.33], "O92": [1.09, 8.53, 7.98], "O93": [2.3, 2.68, 4.87], "O94": [6.9, 0.36, 2.12], "O95": [0.58, 2.12, 0.19], "O96": [2.08, 1.26, 2.37], "O97": [9.89, 4.59, 10.34], "O98": [0.5, 7.74, 5.73], "O99": [5.18, 9.02, 3.98], "O100": [2.96, 7.53, 5.2], "O101": [1.43, 1.04, 6.93], "O102": [5.89, 2.27, 9.2], "O103": [5.72, 7.63, 9.23], "O104": [1.58, 5.5, 3.81], "O105": [10.02, 0.15, 2.51], "O106": [4.37, 0.39, 0.47], "O107": [6.69, 6.85, 4.54], "O108": [6.06, 3.04, 1.57], "O109": [4.11, 6.49, 2.99], "Li110": [1.36, 9.85, 2.83]}}, "gap_in_hse06_ev": 5.44, "gap_in_r2scan_ev": 4.34, "levels": [{"charges": "0/−1", "above_valence_edge_in_hse06_ev": 0.76, "below_conduction_edge_in_hse06_ev": 4.67, "above_valence_edge_in_r2scan_ev": 0.18, "notes_on_hse06": ["Here the spin changes on the atoms beside the Li, and hardly on the Li itself."]}, {"charges": "−1/−2", "above_valence_edge_in_hse06_ev": 1.11, "below_conduction_edge_in_hse06_ev": 4.32, "above_valence_edge_in_r2scan_ev": 0.18, "notes_on_hse06": ["Here the spin changes on the atoms beside the Li, and hardly on the Li itself."]}], "vertical_levels": [{"from_charge": "0", "to_charge": "−1", "above_valence_edge_in_hse06_ev": 2.65, "below_conduction_edge_in_hse06_ev": 2.79}, {"from_charge": "−1", "to_charge": "−2", "above_valence_edge_in_hse06_ev": 2.86, "below_conduction_edge_in_hse06_ev": 2.58}], "states_in_hse06": [{"charge": "0", "unpaired_electrons": 2, "carriers": "on or beside the defect", "lowest_of_the_charges_tried_at_fermi_levels": "below 0.76 eV", "formation_energy_in_r2scan_ev": 6.95, "bonds_of_the_added_Li": "O at 1.92, O at 1.93, O at 1.94, O at 1.95, O at 2.11, O at 2.22 Å", "atoms_with_most_spin": [{"atom": "O105", "spin": 0.91, "from_the_added_atom_angstrom": 1.9, "bonds": "Al at 1.77, Li at 1.94 Å"}, {"atom": "O96", "spin": 0.76, "from_the_added_atom_angstrom": 2.1, "bonds": "Al at 1.84, Al at 1.86, Li at 2.11 Å"}, {"atom": "O61", "spin": 0.16, "from_the_added_atom_angstrom": 3.9, "bonds": "Al at 1.79, Al at 1.80, Al at 1.87 Å"}], "other_minima": [{"uncorrected_energy_over_this_in_hse06_ev": -0.17, "unpaired_electrons": 2, "carriers": "some trapped elsewhere in the film"}, {"uncorrected_energy_over_this_in_hse06_ev": 0.17, "unpaired_electrons": 0}, {"uncorrected_energy_over_this_in_hse06_ev": 1.39, "unpaired_electrons": 0, "carriers": "some spread over the cell"}], "unpaired_electrons_tried_in_either_method": [0, 2], "starts": {"HSE06": 5, "r²SCAN": 19}, "largest_force_ev_per_angstrom": 0.034, "relaxed_positions_of_atoms_that_moved_over_0.15_angstrom": {"Al2": [8.14, 10.25, 3.58], "Al5": [5.59, 6.02, 3.4], "Al13": [10.19, 0.52, 0.26], "Al16": [2.16, 2.89, 1.19], "Al17": [3.4, 8.34, 3.67], "Al38": [6.22, 8.55, 5.11], "O45": [2.32, 9.81, 4.51], "O52": [3.3, 9.29, 2.15], "O61": [0.72, 3.27, 2.33], "O65": [3.08, 3.32, 10.63], "O69": [0.96, 7.89, 2.79], "O85": [1.99, 5.31, 0.95], "O86": [8.91, 1.63, 0.87], "O90": [7.49, 9.79, 5.14], "O95": [0.63, 2.21, 0.05], "O105": [9.9, -0.03, 3.05], "O109": [4.0, 6.62, 2.93]}}, {"charge": "−1", "unpaired_electrons": 1, "carriers": "on or beside the defect", "lowest_of_the_charges_tried_at_fermi_levels": "above 0.76 eV and below 1.11 eV", "formation_energy_in_r2scan_ev": 7.14, "correction_included_in_hse06_ev": 0.24, "bonds_of_the_added_Li": "O at 1.88, O at 1.92, O at 1.95, O at 2.03, O at 2.14 Å", "atoms_with_most_spin": [{"atom": "O105", "spin": 0.79, "from_the_added_atom_angstrom": 2.1, "bonds": "Al at 1.84, Al at 1.99, Li at 2.14 Å"}, {"atom": "O87", "spin": 0.17, "from_the_added_atom_angstrom": 3.7, "bonds": "Al at 1.79, Al at 1.89, Al at 1.90 Å"}], "other_minima": [{"uncorrected_energy_over_this_in_hse06_ev": -0.23, "unpaired_electrons": 1, "carriers": "some trapped elsewhere in the film"}, {"uncorrected_energy_over_this_in_hse06_ev": 0.1, "unpaired_electrons": 1}, {"uncorrected_energy_over_this_in_hse06_ev": 0.33, "unpaired_electrons": 1, "carriers": "some trapped elsewhere in the film"}], "unpaired_electrons_tried_in_either_method": [1], "starts": {"HSE06": 4, "r²SCAN": 17}, "largest_force_ev_per_angstrom": 0.024, "relaxed_positions_of_atoms_that_moved_over_0.15_angstrom": {"Al2": [8.11, 10.32, 3.57], "Al8": [-0.13, 8.35, 0.59], "Al11": [10.13, 2.39, 9.16], "Al12": [8.53, 6.93, 2.42], "Al13": [10.61, 0.85, 1.28], "Al15": [7.3, 9.42, 1.14], "Al16": [2.05, 2.95, 1.31], "Al17": [3.33, 8.21, 3.64], "Al20": [1.2, 3.59, 3.95], "Al23": [0.67, 6.73, 4.3], "Al25": [2.05, 8.75, 6.04], "Al26": [5.37, 0.88, 9.87], "Al27": [2.78, 9.74, 0.35], "Al32": [4.68, 3.06, 2.77], "Al38": [6.17, 8.57, 5.08], "Al41": [2.58, 5.71, 2.65], "Al42": [4.75, 3.26, 8.05], "Al43": [2.68, 1.04, 3.79], "O45": [2.23, 9.73, 4.5], "O46": [4.33, 1.36, 3.14], "O49": [10.4, 3.34, 5.06], "O52": [3.25, 9.28, 2.13], "O55": [9.77, 0.66, 8.99], "O56": [4.87, 5.4, 6.15], "O57": [8.79, 9.06, 0.24], "O61": [0.59, 3.63, 2.25], "O64": [0.66, 7.67, 10.2], "O69": [1.66, 7.46, 3.05], "O71": [3.12, 3.83, 2.59], "O73": [9.84, 6.78, 1.27], "O80": [6.88, 10.56, 10.48], "O86": [9.0, 1.64, 1.13], "O87": [8.13, 8.66, 2.66], "O88": [0.93, 9.69, 0.99], "O90": [7.47, 9.81, 5.12], "O93": [2.29, 2.44, 4.83], "O95": [0.58, 2.26, 0.12], "O96": [1.7, 1.39, 2.29], "O97": [9.83, 4.76, 10.41], "O99": [4.99, 9.06, 3.9], "O100": [3.1, 7.43, 5.33], "O104": [1.6, 5.27, 4.08], "O105": [9.9, -0.1, 2.88], "Li110": [1.35, 9.3, 2.85]}}, {"charge": "−2", "unpaired_electrons": 0, "lowest_of_the_charges_tried_at_fermi_levels": "above 1.11 eV", "formation_energy_in_r2scan_ev": 7.32, "correction_included_in_hse06_ev": 0.94, "bonds_of_the_added_Li": "O at 1.91, O at 1.91, O at 1.91, O at 2.07, O at 2.32 Å", "unpaired_electrons_tried_in_either_method": [0], "starts": {"HSE06": 2, "r²SCAN": 9}, "largest_force_ev_per_angstrom": 0.009, "relaxed_positions_of_atoms_that_moved_over_0.15_angstrom": {"Al8": [-0.11, 8.38, 0.65], "Al11": [10.14, 2.38, 9.2], "Al13": [10.59, 0.84, 1.45], "Al16": [2.06, 2.95, 1.29], "Al17": [3.32, 8.24, 3.64], "Al20": [1.2, 3.57, 3.96], "Al23": [0.67, 6.71, 4.31], "Al25": [2.06, 8.74, 6.05], "Al27": [2.76, 9.77, 0.4], "Al32": [4.7, 3.05, 2.78], "Al38": [6.22, 8.58, 5.05], "Al41": [2.58, 5.7, 2.65], "Al42": [4.76, 3.25, 8.05], "Al43": [2.71, 1.03, 3.77], "O45": [2.25, 9.72, 4.51], "O46": [4.38, 1.35, 3.16], "O49": [10.42, 3.33, 5.1], "O52": [3.27, 9.29, 2.15], "O55": [9.77, 0.66, 9.0], "O56": [4.85, 5.36, 6.18], "O57": [8.79, 9.04, 0.25], "O64": [0.65, 7.69, 10.23], "O69": [1.65, 7.46, 3.07], "O71": [3.15, 3.84, 2.57], "O73": [9.85, 6.79, 1.3], "O80": [6.88, 10.52, 10.48], "O86": [9.0, 1.67, 1.09], "O88": [0.95, 9.72, 1.01], "O90": [7.53, 9.8, 5.1], "O93": [2.3, 2.43, 4.82], "O95": [0.59, 2.29, 0.14], "O96": [1.8, 1.42, 2.26], "O97": [9.81, 4.79, 10.43], "O99": [5.0, 9.04, 3.91], "O100": [3.1, 7.43, 5.34], "O104": [1.61, 5.25, 4.08], "O105": [9.97, -0.01, 2.89], "Li110": [1.13, 9.3, 3.03]}}]}